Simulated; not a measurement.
{"formula": "Ca3MgGa", "space_group": "Pm-3m", "property": "relaxed structure and formation energy", "method": {"name": "r²SCAN", "program": "dft", "known_error": "On alloys and other crystals with few anions or none in our tests, it missed measured formation enthalpies by 0.05 eV per atom and volumes by 1.5% on average. Its competing phases and elements may have used any of our builds. Put on one zero, their energies agreed within 0.13 meV per atom in nine of ten, but about one magnetic run in fifty ended in another state."}, "notes": ["A learned potential took the relaxation's first steps, and DFT finished it. No distortion of lower symmetry was looked for, except any that an order of spins or orbitals brings, so the crystal may be unstable against one.", "The hull is built from a list of measured and predicted phases of these elements, in the same method. Most of those were relaxed by a learned potential and then loosely by DFT, which in a few left the potential's cell as it was.", "The states at the Fermi level are averaged over about 0.1 eV.", "A label such as Ca1 counts that element's sites, in the structure's order.", "The formation energy is relative to fcc Ca, hcp Mg and α-Ga.", "Our list of phases has no other structure of this formula, so none was compared."], "values": {"formation_energy_eV_per_atom": -0.212, "energy_above_hull_meV_per_atom": 84, "cohesive_energy_eV_per_atom": 2.37, "band_gap_eV": 0.0, "states_at_fermi_level_per_eV_per_atom": 0.64, "unenhanced_sommerfeld_coefficient_mJ_per_K2_per_mol_of_atoms": 1.51, "density_g_per_cm3": 2.36, "volume_Å3_per_atom": 30.12, "magnetic_order": "none", "dimensions_of_bonding": 3, "is_polar": false, "nearest_neighbours_Å": {"Ca–Ga": 3.24, "Ca–Mg": 3.42, "Ca–Ca": 3.52}, "neighbours": {"Ca1": "8 Ca at 3.60 Å and 6 Mg at 3.84 Å", "Ca2": "3 Ga at 3.24 Å, 3 Mg at 3.42 Å and 4 Ca (3 at 3.52 and 1 at 3.60 Å)", "Mg": "10 Ca (8 at 3.42 and 2 at 3.84 Å) and 4 Ga at 3.84 Å", "Ga": "8 Ca at 3.24 Å [cube]"}, "lowest_mixture_of_other_formulas": [{"formula": "Ca28Ga11", "space_group": "Imm2", "share_of_atoms": 0.686, "formation_energy_eV_per_atom": -0.362, "structure_is_from": "the Materials Project"}, {"formula": "CaMg2", "space_group": "P6_3/mmc", "share_of_atoms": 0.3, "formation_energy_eV_per_atom": -0.131, "structure_is_from": "the Materials Project"}, {"formula": "Ca8Ga7", "space_group": "P2_13", "share_of_atoms": 0.014, "formation_energy_eV_per_atom": -0.519, "structure_is_by_analogy": true}], "energy_above_that_mixture_meV_per_atom": 84}, "structure": {"cell": {"a": 7.673}, "sites": [["Ca", "1a", 0, 0, 0], ["Ca", "8g", 0.2708, 0.2708, 0.2708], ["Mg", "3d", 0.5, 0, 0], ["Ga", "3c", 0, 0.5, 0.5]], "relaxed_in": "r²SCAN", "before_relaxation": {"source": "a calculated one from the Alexandria database", "space_group": "Pm-3m", "cell": {"a": 7.684}, "sites": [["Ca", "1a", 0, 0, 0], ["Ca", "8g", 0.2694, 0.2694, 0.2694], ["Mg", "3d", 0.5, 0, 0], ["Ga", "3c", 0, 0.5, 0.5]]}}, "notes_on_the_results": {"notes": ["No moments survive from a start with parallel spins."]}, "run_times": {"relaxation_and_ground_state": ["The learned potential PET-MAD, first guess at the structure, which DFT may not use (15 atoms): 12 s on 4 vCPUs (AMD EPYC).", "r²SCAN single point, 4 runs (15 atoms): from 6 s (5×5×5 k-mesh, light settings) to 42 s (5×5×5 k-mesh, spin-polarised, light settings) on 4 vCPUs, summing to 93 s.", "r²SCAN relaxation (15 atoms, 5×5×5 k-mesh, 4 steps): 7 s on 16 vCPUs (Intel Xeon).", "r²SCAN single point with band energies (15 atoms, 5×5×5 k-mesh, bands at 36 k-points): 12 s on 16 vCPUs (Intel Xeon).", "Together these used 12 vCPU-minutes."]}}